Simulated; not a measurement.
{"formula": "GdPoAt", "space_group": "Pmmn", "property": "Mössbauer parameters", "of": {"nucleus": "155Gd"}, "method": {"name": "r²SCAN+rVV10", "program": "dft", "known_error": "In our tests its isomer shifts missed 17 measured ones by 0.02 mm/s on average, of a range of 0.7."}, "notes": ["The parameters are for atoms at rest. Velocities are for the γ ray of 86.5 keV. The coupling is eQVzz, for the ground level's tabulated quadrupole moment Q of +1270 mb (Stone, IAEA, INDC(NDS)-0833, 2021).", "The isomer shift is against a source in SmPd₃, from the density at the nucleus by a straight line that is fitted to the measured shifts of 17 sites. Thirteen of those sites are in closely related silicides, and none is in an oxide. In our tests on three metals, Vzz was 0.4 to 1.6 times the measured one.", "Spin–orbit coupling is left out, which can move the gradients at and beside Gd, Po and At. In our tests it moved some heavy elements' by next to nothing, and Bi's in Bi₂Se₃ by over half.", "The gradients are those of the magnetic state, whose order, uneven filling of the orbitals or slight distortion can give a site a gradient or an asymmetry that the structure's symmetry forbids.", "The remaining notes are on the crystal's structure and ground state.", "Nearly all the compounds of At and Po from which the hull is built are copies of like elements' compounds, so a missing competing phase is likelier than usual.", "Spin–orbit coupling, left out unless a result names it, is strong in At. In our r²SCAN tests it raised four astatides' formation energies by 0.2 eV per At atom, lowered KAtF₄'s by as much, and narrowed the astatides' gaps by up to 0.9 eV.", "The ground state's band edges weren't searched for again with spin–orbit coupling, so its gap with that may be too wide. The ground state's two gaps alone don't show whether spin–orbit coupling has inverted the bands.", "Without spin–orbit coupling, the gap in r²SCAN+rVV10 of a compound of Pb, Bi or Po can be far wider than the real one, as it is in PbTe and Bi₂Te₃.", "With spin–orbit coupling a gap in r²SCAN+rVV10 is usually too narrow, unless the bands are inverted, so it needn't be nearer the real one than the gap without.", "r²SCAN+rVV10 can choose the wrong magnetic order, or give one to a crystal that really has none."], "caution": "The crystal's structure or ground state is in some doubt; see the notes after the results.", "values": {"sites": {"Gd": {"isomer_shift_mm_per_s": 0.54, "quadrupole_coupling_mm_per_s": 1.8, "Vzz_1e21_V_per_m2": 4.08, "asymmetry": 0.22, "Vzz_axis": "along b (towards a neighbouring Po)"}}}, "structure": {"origin_choice": 2, "cell": {"a": 4.435, "b": 6.303, "c": 8.859}, "sites": [["Gd", "2a", 0.25, 0.25, 0.1311], ["Po", "2b", 0.25, 0.75, 0.1269], ["At", "2b", 0.25, 0.75, 0.6157]], "relaxed_in": "r²SCAN+rVV10", "starting_structure": "a guess, made by putting other elements into another crystal's structure, with its cell estimated from like compounds, by learned potentials and a fit to DFT's volumes"}, "ground_state": {"method": "r²SCAN+rVV10", "program": "dft", "energy_above_hull_meV_per_atom": 5, "magnetic_order": "antiferromagnetic"}, "notes_on_the_results": {"notes": ["No hyperfine field is given, since in our tests at Eu and Gd its contact part was 3 to 8 times the whole measured field.", "The remaining notes are on the crystal's structure and ground state.", "The crystal's relaxation moved far from the starting structure."]}, "run_times": {"this_property": ["r²SCAN+rVV10 single point with electric field gradients (12 atoms, 72 k-points, spin-polarised): 94 s on 16 vCPUs (Intel Xeon)."]}}